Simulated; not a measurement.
{"formula": "Pd3Sn", "space_group": "Pm-3m", "property": "relaxed structure and ground state", "method": {"name": "r²SCAN+D3", "program": "dft", "in_general": "The crystal is relaxed with density functional theory in a plane-wave PAW code, using r²SCAN+D3, with spin. That is r²SCAN, a meta-GGA functional, with the D3(BJ) correction for dispersion forces. DFT starts from a learned potential's guess (PET-MAD or PET-OMat) where that lies near the starting structure, and from the starting structure too where the guess goes far. A few collinear magnetic orders are tried wherever a moment survives, and the relaxation keeps the starting symmetry unless such an order lowers it. All this is at 0 K, for perfectly ordered crystals, without zero-point energy, spin–orbit coupling or a Hubbard U. D3 adds an attraction between pairs of atoms, whose strength goes by their elements and their numbers of neighbours. It is used with Becke–Johnson damping and without its three-body term. D4 has one, but its pair terms differ too, since they depend on charges and have other fitted numbers. In the binding between layers, chains or molecules, that difference outweighed the triples in about half of 38 crystals that we compared. For some elements the pairs' strength can change abruptly with the number of neighbours, which put steps of up to 75 meV per atom in the energies of their measured crystals as we scaled the cells. Such steps turned up with Cr, Mn, Fe, Co, Ni, Ge, Mo, Tc, Ru, Pd, In, Sn, W, Re, Tl and Pb, though seldom with some of them.", "caveats": ["Grey tin, the reference for Sn, really lies about 0.02 eV per atom below white tin, the metal (Mehl et al., arXiv:2010.07168), and r²SCAN makes that 0.13. So a metal's formation energy can be about 0.1 eV too high for each Sn atom, as our fit to measured intermetallics also finds, with a wide scatter. That changes its energy above competing phases only as far as elemental Sn is one of those competing phases."]}, "notes": ["Grey tin, the reference for Sn, really lies about 0.02 eV per atom below white tin, the metal (Mehl et al., arXiv:2010.07168), and r²SCAN makes that 0.13. So a metal's formation energy can be about 0.1 eV too high for each Sn atom, as our fit to measured intermetallics also finds, with a wide scatter. That changes its energy above competing phases only as far as elemental Sn is one of those competing phases.", "The dispersion term of r²SCAN+D3 can change abruptly with an atom's number of neighbours. As we scaled measured crystals' cells, this put steps of up to 2 meV per atom in the energies of some with Pd, and of up to 6 meV per atom in the energies of some with Sn. We didn't check this crystal or its elements' references for such a step. One could make its cell and energy wrong."], "structure": {"cell": {"a": 3.978}, "sites": [["Pd", "3c", 0, 0.5, 0.5], ["Sn", "1a", 0, 0, 0]], "relaxed_in": "r²SCAN+D3", "starting_structure": "a measured one from the Crystallography Open Database", "before_relaxation": {"space_group": "Pm-3m", "cell": {"a": 3.967}, "sites": [["Pd", "3c", 0, 0.5, 0.5], ["Sn", "1a", 0, 0, 0]]}}, "values": {"volume_Å3_per_atom": 15.74, "density_g_per_cm3": 11.55, "formation_energy_eV_per_atom": -0.528, "band_gap_eV": 0.0, "magnetic_order": "none"}, "measured": ["Measured at an unlisted temperature: a = 3.967 Å (Shelton et al., The Canadian Mineralogist 19, 599, 1981; COD 9004160). The relaxed volume is 0.8% larger."], "notes_on_the_results": {"notes": ["Relaxed Pd₃Sn: space group Pm-3m, 4 atoms in the primitive cell, 15.74 Å³ per atom, 11.55 g/cm³", "Neighbours: Pd has 8 Pd at 2.81 Å and 4 Sn at 2.81 Å [cuboctahedron]. Sn has 12 Pd at 2.81 Å [cuboctahedron]. The shortest Sn–Sn distance is 3.98 Å.", "Formation energy: −0.528 eV per atom, from fcc Pd (space group Fm-3m, ferromagnetic in r²SCAN+D3, unlike the real metal; the moments lower it by about 10 meV per atom) and grey Sn (space group Fd-3m).", "Magnetism: no moments. No lower state came from starting with parallel spins.", "Band gap (r²SCAN+D3): none, so it is a metal. Its electrons could fill whole bands, but these overlap the next by at least 0.70 eV. The density of states at the Fermi level, averaged over about 0.1 eV, is 0.20 per eV per atom."]}, "run_times": {"this_calculation": ["r²SCAN+D3 single point, 4 runs (4 atoms): from 5 s (128 k-points, spin-polarised) to 6 s (500 k-points, spin-polarised, light settings) on 4 vCPUs (Intel Xeon), summing to 21 s.", "r²SCAN+D3 relaxation, 2 runs (4 atoms): 5 s (9×9×9 k-mesh, 5 steps) and 12 s (3,456 k-points, 4 steps) on 4 vCPUs (Intel Xeon).", "r²SCAN+D3 single point with band energies, 4 runs (4 atoms, 686 k-points): from 4 s (bands at 9 k-points) to 13 s (bands at 386 k-points) on 4 vCPUs (Intel Xeon), summing to 29 s.", "s-dftd3, D3 dispersion energies at several volumes (4 atoms): 1 s on 4 vCPUs (AMD EPYC).", "Together these used 4.5 vCPU-minutes."]}}